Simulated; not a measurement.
{"formula": "LaZnIn5", "space_group": "P4/mmm", "property": "relaxed structure and formation energy", "method": {"name": "r²SCAN", "program": "dft", "known_error": "On alloys and other crystals with few anions or none in our tests, it missed measured formation enthalpies by 0.05 eV per atom and volumes by 1.5% on average. Its competing phases and elements may have used any of our builds. Put on one zero, their energies agreed within 0.13 meV per atom in nine of ten, but about one magnetic run in fifty ended in another state."}, "notes": ["A learned potential took the relaxation's first steps, and DFT finished it. No distortion of lower symmetry was looked for, except any that an order of spins or orbitals brings, so the crystal may be unstable against one.", "The hull is built from a list of measured and predicted phases of these elements, in the same method. Most of those were relaxed by a learned potential and then loosely by DFT, which in a few left the potential's cell as it was.", "The states at the Fermi level are averaged over about 0.1 eV.", "A label such as In1 counts that element's sites, in the structure's order.", "The formation energy is relative to double hcp La, hcp Zn and tetragonal In.", "Our list of phases has no other structure of this formula, so none was compared."], "structure": {"cell": {"a": 4.865, "c": 7.593}, "sites": [["La", "1a", 0, 0, 0], ["Zn", "1b", 0, 0, 0.5], ["In", "1c", 0.5, 0.5, 0], ["In", "4i", 0, 0.5, 0.3011]], "relaxed_in": "r²SCAN", "before_relaxation": {"source": "a calculated one from the Alexandria database", "space_group": "P4/mmm", "cell": {"a": 4.934, "c": 7.548}, "sites": [["La", "1a", 0, 0, 0], ["Zn", "1b", 0, 0, 0.5], ["In", "1c", 0.5, 0.5, 0], ["In", "4i", 0, 0.5, 0.299]]}}, "values": {"formation_energy_eV_per_atom": -0.326, "energy_above_hull_meV_per_atom": 37, "cohesive_energy_eV_per_atom": 2.81, "band_gap_eV": 0.0, "states_at_fermi_level_per_eV_per_atom": 0.37, "unenhanced_sommerfeld_coefficient_mJ_per_K2_per_mol_of_atoms": 0.87, "density_g_per_cm3": 7.19, "volume_Å3_per_atom": 25.67, "magnetic_order": "none", "dimensions_of_bonding": 3, "is_polar": false, "nearest_neighbours_Å": {"Zn–In": 2.86, "In–In": 3.02, "La–In": 3.34}, "neighbours": {"La": "12 In (8 at 3.34 and 4 at 3.44 Å)", "Zn": "8 In at 2.86 Å [cube]", "In1": "8 In at 3.34 Å and 4 La at 3.44 Å [cuboctahedron]", "In2": "2 Zn at 2.86 Å, 7 In (1 at 3.02, 2 at 3.34 and 4 at 3.44 Å) and 2 La at 3.34 Å"}, "shortest_distances_of_other_pairs_Å": {"La–Zn": 3.8}, "lowest_mixture_of_other_formulas": [{"formula": "LaIn6", "space_group": "P4/nbm", "share_of_atoms": 0.775, "formation_energy_eV_per_atom": -0.353, "structure_is_by_analogy": true}, {"formula": "LaZn2In2", "space_group": "I4/mmm", "share_of_atoms": 0.125, "formation_energy_eV_per_atom": -0.514, "structure_is_by_analogy": true}, {"formula": "LaZn13", "space_group": "Fm-3c", "share_of_atoms": 0.1, "formation_energy_eV_per_atom": -0.249, "structure_is_from": "the Materials Project"}], "energy_above_that_mixture_meV_per_atom": 37}, "notes_on_the_results": {"notes": ["No moments survive from a start with parallel spins."]}, "run_times": {"relaxation_and_ground_state": ["The learned potential PET-MAD, first guess at the structure, which DFT may not use (7 atoms): 16 s on 4 vCPUs (AMD EPYC).", "r²SCAN single point, 4 runs (7 atoms): from 7 s (245 k-points, light settings) to 15 s (490 k-points) on 4 vCPUs (AMD EPYC), summing to 41 s.", "r²SCAN relaxation (7 atoms, 216 k-points, 6 steps): 17 s on 4 vCPUs (AMD EPYC).", "r²SCAN relaxation (7 atoms, 490 k-points, 4 steps): 9 s on 16 vCPUs (AMD EPYC).", "r²SCAN single point with band energies (7 atoms, 256 k-points, bands at 144 k-points): 17 s on 4 vCPUs (AMD EPYC).", "Together these used 8.5 vCPU-minutes."]}}